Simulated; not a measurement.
{"formula": "GaAl2", "space_group": "Fddd", "property": "relaxed structure and formation energy", "method": {"name": "r²SCAN", "program": "dft", "known_error": "On alloys and other crystals with few anions or none in our tests, it missed measured formation enthalpies by 0.05 eV per atom and volumes by 1.5% on average. Its competing phases and elements may have used any of our builds. Put on one zero, their energies agreed within 0.13 meV per atom in nine of ten, but about one magnetic run in fifty ended in another state."}, "notes": ["A learned potential took the relaxation's first steps, and DFT finished it. No distortion of lower symmetry was looked for, except any that an order of spins or orbitals brings, so the crystal may be unstable against one.", "The hull is built from a list of measured and predicted phases of these elements, in the same method. Most of those were relaxed by a learned potential and then loosely by DFT, which in a few left the potential's cell as it was.", "The states at the Fermi level are averaged over about 0.1 eV.", "The formation energy is relative to α-Ga and fcc Al."], "values": {"formation_energy_eV_per_atom": 0.092, "energy_above_hull_meV_per_atom": 92, "cohesive_energy_eV_per_atom": 3.25, "band_gap_eV": 0.0, "states_at_fermi_level_per_eV_per_atom": 0.35, "unenhanced_sommerfeld_coefficient_mJ_per_K2_per_mol_of_atoms": 0.82, "density_g_per_cm3": 4.14, "volume_Å3_per_atom": 16.53, "magnetic_order": "none", "dimensions_of_bonding": 3, "is_polar": false, "nearest_neighbours_Å": {"Ga–Al": 2.78}, "neighbours": {"Ga": "10 Al (4 at 2.78, 2 at 2.80 and 4 at 2.84 Å)", "Al": "5 Ga (2 at 2.78, 1 at 2.80 and 2 at 2.84 Å) and 5 Al (2 at 2.79 and 3 at 2.82 Å)"}, "shortest_distances_of_other_pairs_Å": {"Ga–Ga": 3.42}, "lowest_mixture_of_other_formulas": [{"formula": "Al", "share_of_atoms": 0.667}, {"formula": "Ga", "share_of_atoms": 0.333}], "energy_above_that_mixture_meV_per_atom": 92}, "structure": {"origin_choice": 2, "cell": {"a": 4.919, "b": 8.419, "c": 9.58}, "sites": [["Ga", "8a", 0.125, 0.125, 0.125], ["Al", "16f", 0.125, 0.4573, 0.125]], "relaxed_in": "r²SCAN", "before_relaxation": {"source": "a calculated one from the Open Quantum Materials Database", "space_group": "Fddd", "origin_choice": 2, "cell": {"a": 5.002, "b": 8.597, "c": 9.602}, "sites": [["Ga", "8a", 0.125, 0.125, 0.125], ["Al", "16f", 0.125, 0.4574, 0.125]]}}, "notes_on_the_results": {"notes": ["Another structure of this formula, one from Alexandria in space group Pnma, lies 22 meV per atom below the crystal. That structure has a formation energy of 0.070 eV per atom and 16.3 Å³ per atom, and is listed with 12 atoms in its primitive cell. On its own mesh of k-points, that structure's gap is zero in r²SCAN.", "No moments survive from a start with parallel spins."]}, "run_times": {"relaxation_and_ground_state": ["The learned potential PET-MAD, first guess at the structure, which DFT may not use (6 atoms): 11 s on 4 vCPUs (Intel Xeon).", "r²SCAN single point, 4 runs (6 atoms): from 7 s (96 k-points, spin-polarised) to 23 s (7×7×7 k-mesh, spin-polarised, light settings) on 4 vCPUs (Intel Xeon), summing to 62 s.", "r²SCAN relaxation (6 atoms, 384 k-points, 5 steps): 12 s on 4 vCPUs (Intel Xeon).", "r²SCAN relaxation (6 atoms, 864 k-points, 5 steps): 8 s on 16 vCPUs (AMD EPYC).", "r²SCAN single point with band energies (6 atoms, 432 k-points, bands at 345 k-points): 4 s on 16 vCPUs (AMD EPYC).", "Together these used 8.9 vCPU-minutes."]}}